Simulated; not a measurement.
{"formula": "Fr2LiCeI6", "space_group": "Fm-3m", "property": "electric field gradients and quadrupole couplings", "method": {"name": "r²SCAN+U (U = 1 eV on Ce)", "program": "dft", "known_error": "In our tests on 74 crystals, none a known magnet or with a U, 83 quadrupole couplings lay typically 10% from the measured ones, but small ones can be far off, and in four salts with nearly degenerate d orbitals Fe's Mössbauer splittings were mostly 1.6 to 3 times too large."}, "notes": ["The gradients are for atoms at rest. Vzz is the tensor's principal value of largest size. A coupling is the size of eQVzz/h, for the isotope's tabulated quadrupole moment Q (Stone, IAEA, INDC(NDS)-0833, 2021).", "Spin–orbit coupling is left out, which can move the gradients at and beside Ce and I. In our tests it moved some heavy elements' by next to nothing, and Bi's in Bi₂Se₃ by over half.", "The gradients are those of the magnetic state, whose order, uneven filling of the orbitals or slight distortion can give a site a gradient or an asymmetry that the structure's symmetry forbids. Where it makes a site's atoms differ, the largest is given. An NQR line leaves out the hyperfine field of that order, which would split it.", "The remaining notes are on the crystal's structure and ground state.", "Nearly all the compounds of Fr from which the hull is built are copies of like elements' compounds, so a missing competing phase is likelier than usual.", "In our tests on UO₂, CeO₂ and CeF₃, the gap in r²SCAN+U was about 1 to 3 eV too narrow (against the measured gaps in Chen and Kaltsoyannis, J. Phys. Chem. C 126, 11426, 2022; Lukens et al., Chemical Science, 2023; and Itoh et al., Journal of Luminescence, 2009).", "r²SCAN+U can choose the wrong magnetic order, or give one to a crystal that really has none."], "caution": "The crystal's structure or ground state is in some doubt; see the notes after the results.", "structure": {"cell": {"a": 12.239}, "sites": [["Fr", "8c", 0.25, 0.25, 0.25], ["Li", "4a", 0, 0, 0], ["Ce", "4b", 0.5, 0.5, 0.5], ["I", "24e", 0.2446, 0, 0]], "relaxed_in": "r²SCAN+U (U = 1 eV on Ce)", "starting_structure": "a guess, made by putting other elements into another crystal's structure, with its cell estimated from like compounds, by learned potentials and a fit to DFT's volumes"}, "values": {"sites": {"Fr": {"Vzz_1e21_V_per_m2": 0.0}, "Li": {"Vzz_1e21_V_per_m2": 0.0}, "Ce": {"Vzz_1e21_V_per_m2": 0.0}, "I": {"Vzz_1e21_V_per_m2": 12.9, "asymmetry": 0.0, "Vzz_axis": "along ⟨100⟩ (along its bonds to Ce and Li)", "isotope": "127I", "quadrupole_coupling_size_MHz": 214, "highest_NQR_line_MHz": 64.3}}}, "ground_state": {"method": "r²SCAN+U", "program": "dft", "energy_above_hull_meV_per_atom": 0, "magnetic_order": "ferromagnetic", "kind_of_order_is_decided_in_this_method": false}, "notes_on_the_results": {"notes": ["Among the atoms of I, Vzz lies along 3 different directions.", "By Löwdin's projections, I's p orbital along the axis of Vzz holds 1.76 electrons, and the two across it 1.89 each on average. These counts move charge from anions to cations, so they compare only between sites with like neighbours, and to about 0.03 electron. In our tests an imbalance of under 0.2 electron followed the gradient poorly.", "The remaining notes are on the crystal's structure and ground state.", "The competing phase LiI in space group P6_3mc has its ions in tetrahedra, and isn't the usual form, which is rock salt.", "The magnetic order is undecided, since the lowest states are too close to rank with confidence. The spins lie 8.7 Å or more apart and hardly couple, so they would be paramagnetic at all but the lowest temperatures.", "The electrons with a U may settle in several states, and this is the lowest that a search found in this cell."]}, "run_times": {"this_property": ["r²SCAN+U single point with electric field gradients (10 atoms, 128 k-points, spin-polarised): 66 s on 4 vCPUs (Intel Xeon).", "r²SCAN+U single point (10 atoms, 128 k-points, spin-polarised): 1.8 min on 4 vCPUs (Intel Xeon).", "Together these used 12 vCPU-minutes."]}}